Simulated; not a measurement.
{"formula": "TiPd8Sb2", "space_group": "C2/m", "property": "optical response and colour of a metal", "method": {"name": "r²SCAN", "program": "dft", "known_error": "In our tests on 21 metals, its reflectance near 633 nm missed the measured one by 4 percentage points in the median, but by 19 to 28 in copper, TiN and AuAl₂, and in an earlier test by 38 in VN."}, "notes": ["The spectrum is that of independent particles, without local fields or spin–orbit coupling. The free electrons' damping isn't calculated, but taken as 0.1 eV. The transitions between bands are smeared by 0.1 eV, and their lifetimes, which would smooth peaks and dips, are left out.", "A reflectance is a flat surface's at normal incidence, and the colour is that of its mirror reflection in daylight. They and ε are means over polarisations. The film is free-standing and has that mean ε, and the sunlight is AM1.5G. The sphere is far smaller than the wavelength, and a value for a range is a mean over photon energy.", "The lowest plasmon is taken as the first energy at which ε₁ rises through zero with an ε₂ under 2, or under 5 if that zero is sharp."], "values": {"unscreened_plasma_energy_of_free_electrons_eV": 3.29, "least_unscreened_plasma_energy_over_polarisations_eV": 2.58, "polarisation_of_plasmon_and_onset": "in the direction in which the crystal conducts best", "lowest_plasmon_eV": null, "interband_onset_eV": null, "reflectance_percent": {"450 nm": 58, "550 nm": 59, "633 nm": 59, "650 nm": 58}, "permittivity_at_633_nm": {"ε1": 0.96, "ε2": 27}, "interband_ε2": {"0.5 eV": 68, "0.75 eV": 50, "1 eV": 41, "1.25 eV": 34, "1.5 eV": 33, "2 eV": 27, "3 eV": 16, "5 eV": 6.7}, "colour_CIELAB": {"L*": 82, "a*": 0, "b*": 1, "C*": 1}, "sunlight_absorbed_by_an_opaque_piece_percent": 39, "daylight_through_a_10_nm_film_percent": 17, "width_of_hyperbolic_range_eV": 0.0, "absorption_of_a_small_sphere_in_water_um2_per_um3": {"400 to 700 nm": 13, "700 to 1350 nm": 4.0}, "mean_interband_ε2_from_800_to_2500_nm": 44}, "structure": {"cell": {"a": 14.772, "b": 4.047, "c": 6.431, "beta": 111.11}, "sites": [["Ti", "2a", 0, 0, 0], ["Pd", "4i", 0.088, 0, 0.4466], ["Pd", "4i", 0.1708, 0, 0.9297], ["Pd", "4i", 0.3523, 0, 0.7864], ["Pd", "4i", 0.4657, 0, 0.2439], ["Sb", "4i", 0.3037, 0, 0.3339]], "relaxed_in": "r²SCAN", "starting_structure": "a calculated one from the Alexandria database"}, "ground_state": {"method": "r²SCAN", "program": "dft", "energy_above_hull_meV_per_atom": 43, "magnetic_order": "none"}, "notes_on_the_results": {"notes": ["The free electrons' plasma energy is 3.29 eV (3.6 along b, 3.6 at 41° from c and 2.6 at 20° from a). The plasmon is given for light polarised in the direction in which the crystal conducts best. That polarisation's ε₁ first rises through zero at 0.82 eV, but with an ε₂ of 43 that is too damped to count as a plasmon. That polarisation has no plasmon up to 24 eV.", "For light polarised in the direction in which the crystal conducts best, the ε₂ of the transitions between bands is already over 1 at 0.3 eV, the lowest energy that is looked at, so no onset is given.", "At 633 nm, by axis, ε is −8.8 + 27i at 55° from c, 1.5 + 28i along b and 10 + 25i at 34° from a. Depending on the polarisation, the reflectance runs from 53 to 65%, a contrast of 12 points.", "The absorption of a small sphere of it in water has no strong, clear peak between 0.5 and 5 eV, but rises to 75 μm² per μm³ by 5 eV. The sphere's plasmon needs ε₁ near −3.5 and a small ε₂.", "From 0.31 eV to 2.45 eV, ε₁ is negative for one polarisation and positive for another. But to count as hyperbolic it has to be larger in size than ε₂ in both, and no such range is 0.05 eV wide. Within that stretch it comes nearest at 0.76 eV, where ε is −29 + 64i at 47° from c and 24 + 45i at 26° from a."]}, "run_times": {"this_property": ["r²SCAN single point with independent-particle optics (11 atoms, 384 k-points, 194 bands, k·p interpolation between the k-points): 2.0 min on 16 vCPUs (Intel Xeon)."]}}